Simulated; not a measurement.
{"formula": "Ti3V", "space_group": "Fm-3m", "property": "magnetocrystalline anisotropy and orbital moments", "method": {"name": "r²SCAN with spin–orbit coupling, by second variation with a local stand-in for r²SCAN's exchange–correlation kernel in the spins' response", "program": "dft", "known_error": "On 20 ferromagnetic metals in our tests, given their measured structures and orders, it had the measured easy direction for 15 and the anisotropy constant within a factor of two for 10, but another order can reverse its sign."}, "notes": ["These values belong to the calculated collinear order, which may well not be the real one, and another order would have others.", "Orbital moments are means over a site's atoms, within atomic spheres, in second variation, and positive where parallel to the atom's spin.", "The finest k-mesh has 2,048 points, with 83 empty bands and a smearing of 0.1 eV.", "The anisotropy is for 0 K, and includes the dipolar energy. We haven't tested the orbital moments against measurements.", "The remaining notes are on the crystal's structure and ground state.", "r²SCAN can give a metal moments that are too large, or that the real one lacks, and can choose the wrong order."], "structure": {"cell": {"a": 6.462}, "sites": [["Ti", "4a", 0, 0, 0], ["Ti", "8c", 0.25, 0.25, 0.25], ["V", "4b", 0.5, 0.5, 0.5]], "relaxed_in": "r²SCAN", "starting_structure": "a calculated one from the Open Quantum Materials Database"}, "values": {"anisotropy_constant_MJ_per_m3": 0.0001, "anisotropy_energy_meV_per_magnetic_atom": 0.0, "easy_axis": "b", "direction_is_clear_of_the_k_point_error": false, "orbital_moments_μB": {"spins along b": {"Ti1": -0.014, "Ti2": -0.002, "V": -0.023}, "spins along [1 0 −1]": {"Ti1": -0.014, "Ti2": -0.002, "V": -0.023}}}, "ground_state": {"method": "r²SCAN", "program": "dft", "energy_above_hull_meV_per_atom": 0, "magnetic_order": "ferrimagnetic"}, "notes_on_the_results": {"notes": ["In the calculated order, spins are opposed in all of the Ti1–V pairs at 3.23 Å and in none of the Ti1–Ti1 pairs at 4.57 Å. An element's sites are numbered as they come in the structure. The real crystal's pattern can be another.", "Spin–orbit coupling is added to the collinear state by second variation. In r²SCAN the spin moments within atomic spheres are Ti1 −1.24, Ti2 −0.34, V 2.26 μB. The magnetic atoms are taken to be those of Ti1 and V.", "The easiest direction comes out as b. Spins along [1 0 −1] cost 0.0000 meV per magnetic atom more, and along [101], the hardest, 0.0000. The barrier between the first two is K = 0.0001 MJ/m³, to within about 0.0013 from the k-points and their smearing. K is too near its error, so which direction is easier isn't settled.", "In meV per magnetic atom, the energy along [1 0 −1] less that along b is made of +0.0000 from spin–orbit coupling in second variation and +0.0000 from the dipolar fields of every atom's moment (without a sample's shape). Half the change in each element's spin–orbit energy is Ti +0.0000, V +0.0000. That splits what two elements cause together equally between them, and would add up to the first part if second order were exact.", "The remaining notes are on the crystal's structure and ground state.", "The crystal's relaxation began in space group Pmmn with 8 atoms in the primitive cell, and ended within 0.03 Å of the higher symmetry of space group Fm-3m."]}, "run_times": {"this_property": ["r²SCAN single point with force-theorem magnetic anisotropy (8 atoms, 256 k-points, spin-polarised): 64 s on 4 vCPUs (AMD EPYC).", "r²SCAN single point with force-theorem magnetic anisotropy (8 atoms, 256 k-points, 2,048-point k-mesh for the non-self-consistent bands, spin-polarised): 67 s on 16 vCPUs (AMD EPYC).", "pymatgen, Ewald sums of magnetic dipoles: 1 s on 4 vCPUs (AMD EPYC).", "Together these used 22 vCPU-minutes."]}}